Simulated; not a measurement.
{"formula": "Cs2RbHoCl6", "space_group": "P2_1/c", "property": "refractive index and optical absorption", "method": {"name": "r²SCAN+rVV10 by independent particles, moved to HSE06's gap, without excitons, local fields, phonons or spin–orbit coupling", "program": "our DFT code", "known_error": "We have no test with 4f electrons held in the core, and in our tests on 54 other crystals with direct gaps over 1.2 eV, it missed the refractive index measured below the gap by 3% on average."}, "notes": ["The 4f electrons of Ho are held in the core, so every transition from or to them is missing, and the real crystal can absorb light below these onsets.", "The onsets rest on HSE06's gap, which is too narrow in such halides, and leave out excitons, which lower a real edge and so take back part of that error. In our tests on five, that gap lay from 1.5 eV under the measured edge of absorption to 0.3 above it.", "The remaining notes are on the crystal's structure and ground state.", "Ho is calculated as trivalent, with its 4f electrons held in the core, so their moment and levels are left out. Its PAW file is pslibrary's, regenerated with an added f projector that was set by agreement with VASP.", "The gap in r²SCAN+rVV10 is usually too narrow, but the 4f levels that are left out, above all Pr's and Tb's, can really lie inside a wide gap, and make the real one narrower still."], "values": {"refractive_index_at_long_wavelengths": 1.63, "electronic_permittivity": 2.64, "refractive_index_at_589_nm": 1.65, "birefringence_at_long_wavelengths": 0.004, "birefringence_at_589_nm": 0.005, "abbe_number": 46, "onset_of_direct_absorption_at_1_per_μm_eV": 6.93, "onset_above_band_gap_eV": 0.14, "onset_of_direct_absorption_at_10_per_μm_eV": 7.04, "direct_absorption_at_589_nm_per_μm": 0, "efficiency_of_an_ideal_solar_cell_0.5_μm_thick_by_direct_absorption_percent": 0.0}, "structure": {"cell": {"a": 7.666, "b": 8.142, "c": 13.561, "beta": 124.06}, "sites": [["Cs", "4e", 0.2306, 0.0633, 0.7512], ["Rb", "2a", 0, 0, 0], ["Ho", "2d", 0.5, 0, 0.5], ["Cl", "4e", 0.1814, 0.173, 0.4643], ["Cl", "4e", 0.2886, 0.7269, 0.4598], ["Cl", "4e", 0.3482, 0.0188, 0.2733]], "relaxed_in": "r²SCAN+rVV10", "starting_structure": "a calculated one from the Alexandria database"}, "ground_state": {"method": "r²SCAN+rVV10", "program": "our DFT code", "energy_above_hull_meV_per_atom": 15, "magnetic_order_without_4f_moments": "none"}, "notes_on_the_results": {"notes": ["Every transition is moved up by 0.79 eV, which makes the least direct gap 6.85 eV, as in HSE06. The band gap in HSE06 is 6.79 eV, and without phonons nothing is absorbed between the two.", "The transition across r²SCAN+rVV10's least direct gap, at Γ, is forbidden or nearly so: its Kane energy 2|p|²/m is under 0.01 eV. The first transition at that point whose mean Kane energy is 1 eV or more lies 0.12 eV higher.", "The polarisations' onsets lie close together: their spread, from where one reaches 1 per μm to where all do, is 0.01 eV.", "Up to 14 eV, the mean ε₂, smoothed by 0.1 eV, has peaks of 4.9 at 7.5 eV, 3.6 at 10.0 eV and 2.3 at 12.7 eV."]}, "run_times": {"this_property": ["Our DFT code, HSE06 single point with band energies (20 atoms, 8 k-points, bands at 4 k-points): 2.9 min on 16 vCPUs (Intel Xeon).", "Our DFT code, r²SCAN+rVV10 single point with independent-particle optics (20 atoms, 24 k-points, 12-point k-mesh for the optics, 220 bands, k·p interpolation between the k-points): 48 s on 16 vCPUs (Intel Xeon).", "Our DFT code, r²SCAN+rVV10 single point with independent-particle optics (20 atoms, 24 k-points, 1 k-point for the optics, 82 empty bands): 33 s on 16 vCPUs (Intel Xeon).", "Together these used 68 vCPU-minutes."]}}